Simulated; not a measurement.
{"formula": "LiSrBr3", "space_group": "C2/c", "property": "spin–orbit splittings at the band edges", "method": {"name": "r²SCAN with spin–orbit coupling", "program": "dft", "known_error": "In our tests on 11 semiconductors with no atom heavier than tellurium, r²SCAN's split-off energies were typically 5% under the measured ones (in Carrier and Wei, arXiv:cond-mat/0403409), while its gaps are usually too narrow, and its spin splittings have had only one test against measurement (Sakano et al., arXiv:1205.3005)."}, "notes": ["The bands, and so the gap, were made self-consistent with spin–orbit coupling, with no atom moved.", "The crystal has an inversion, which with time reversal keeps every level twofold, so no band's spins are split.", "The remaining notes are on the crystal's structure and ground state.", "The gap of a halide in r²SCAN+rVV10 is typically 25 to 35% too narrow, by our tests."], "caution": "Some of these results are doubtful; see the notes after them.", "structure": {"cell": {"a": 14.221, "b": 11.396, "c": 7.713, "beta": 106.95}, "sites": [["Li", "8f", 0.2049, 0.0859, 0.2503], ["Sr", "4e", 0, 0.399, 0.25], ["Sr", "4e", 0, 0.8392, 0.25], ["Br", "8f", 0.1118, 0.3906, 0.6476], ["Br", "8f", 0.123, 0.0561, 0.4968], ["Br", "8f", 0.1415, 0.2708, 0.1014]], "relaxed_in": "r²SCAN+rVV10", "starting_structure": "a calculated one from the Alexandria database"}, "values": {"r²SCAN_gap_without_the_coupling_eV": 5.08, "r²SCAN_gap_with_the_coupling_eV": 4.99, "valence_top_at": "Γ", "conduction_bottom_at": "Γ", "valence_spin_splitting_meV": 0, "valence_spin_splitting_coefficient_α_eV_Å": 0, "conduction_spin_splitting_meV": 0, "conduction_spin_splitting_coefficient_α_eV_Å": 0}, "ground_state": {"method": "r²SCAN+rVV10", "program": "dft", "energy_above_hull_meV_per_atom": 47, "magnetic_order": "none"}, "notes_on_the_results": {"notes": ["Without the coupling, the valence edge at Γ has three levels within 207 meV. With it, the second pair of levels there lies 148 meV lower than the first, and the third 259 meV lower. The closest fit to one threefold level has a split-off energy of 131 meV. That doesn't count as a value, since without the coupling another level lies only 35 meV beyond them, and may be among those pairs.", "Without the coupling, the conduction edge isn't a threefold level that lies clear of the other bands, so it gets no split-off energy.", "The remaining notes are on the crystal's structure and ground state.", "The crystal lies 47 meV per atom above another structure of this formula, one from our own calculations in space group Pnma."]}, "run_times": {"this_property": ["r²SCAN single point (20 atoms, 18 k-points): 8 s on 4 vCPUs (Intel Xeon).", "r²SCAN single point (20 atoms, 75 k-points): 7 s on 16 vCPUs (AMD EPYC).", "r²SCAN single point with band energies (20 atoms, 18 k-points, bands at 68 k-points): 23 s on 16 vCPUs (Intel Xeon).", "r²SCAN single point with band energies (20 atoms, 18 k-points, bands at 5 k-points): 16 s on 4 vCPUs (Intel Xeon).", "r²SCAN+SOC single point with band energies (20 atoms, 18 k-points, with a search for the band edges over many further k-points): 12 s on 16 vCPUs (AMD EPYC).", "Together these used 13 vCPU-minutes."]}}